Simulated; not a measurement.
{"formula": "Ba2FeMoO6", "space_group": "Immm", "property": "surface energy and band edges", "of": {"face": "(0 1 1)", "terminations": ["BaO3, with Mo at 1.13 Å beneath it as cut", "Fe, with BaO3 at 1.23 Å beneath it as cut"]}, "method": {"name": "r²SCAN+U (U = 2.5 eV on Fe and 2.7 eV on Mo) on a slab", "program": "dft"}, "notes": ["Those differ slightly, which adds to the error of any difference between the runs, and can by itself fail a check.", "The slab's two sides differ, so its energy and stress are their means, and any pair of numbers is in the order of the terminations.", "In the slab, the orbitals that have a U started from the crystal's own filling. The free atoms were slightly shaken. The outer ions' other fillings weren't searched, and one may lie lower.", "The slab is bare and stoichiometric. A learned potential (PET-OMat) chose its cut and starting positions, from which r²SCAN+U relaxed it, with its middle held.", "The remaining notes are on the crystal's structure and ground state.", "In our tests on oxides, the gap in r²SCAN with a U missed measured ones by 0.5 eV on average, and was about as often too wide as too narrow.", "r²SCAN+U can choose the wrong magnetic order, or give one to a crystal that really has none.", "With a U, an order of the d orbitals can distort a crystal far more than it really does."], "caution": "Some of these results are doubtful; see the notes after them.", "structure": {"cell": {"a": 5.69, "b": 5.764, "c": 8.213}, "sites": [["Ba", "4i", 0, 0, 0.2483], ["Fe", "2b", 0, 0.5, 0.5], ["Mo", "2d", 0.5, 0, 0.5], ["O", "4j", 0.5, 0, 0.2655], ["O", "8n", 0.2394, 0.2631, 0]], "relaxed_in": "r²SCAN+U (U = 2.5 eV on Fe and 2.7 eV on Mo)", "starting_structure": "a measured one from the Crystallography Open Database", "slab": {"atoms": 60, "thickness_A": 14.2, "surface_cell": {"a": 5.77, "b": 9.9, "gamma": 89.1}}}, "values": {"mean_surface_energy_J_per_m2": null, "ionisation_energy_eV": null, "electron_affinity_eV": null}, "ground_state": {"method": "r²SCAN+U", "program": "dft", "energy_above_hull_meV_per_atom": 0, "magnetic_order": "antiferromagnetic"}, "notes_on_the_results": {"notes": ["The slab, or the cell that it's set against, may not have kept the crystal's state of spins and orbitals. So its figures are unreliable, and none is given as a value.", "The cut breaks 21.0 Ba–O (2.88 Å) and 10.5 Fe–O (2.12 to 2.18 Å) bonds per nm², for the two new faces together.", "The remaining notes are on the crystal's structure and ground state.", "The crystal's structure is within 0.1 Å of space group Fm-3m.", "The crystal's relaxation began in space group Fm-3m with 10 atoms in the primitive cell, and didn't keep that symmetry."], "on_the_method": {"known_error": "None applies, since it gives no value."}}, "run_times": {"this_property": ["The learned potential PET-OMat, first guess at the structure, which DFT may not use (20 atoms): 9 s on 4 vCPUs (AMD EPYC).", "The learned potential PET-OMat, screening and relaxations of candidate slabs, 4 runs: from 68 s (at most 96 atoms, 1 face) to 7.7 min (at most 200 atoms, 2 faces) on 16 vCPUs (Intel Xeon), summing to 13 min.", "r²SCAN+U relaxation in a fixed cell, 8 runs (spin-polarised): from 1.9 min (20 atoms, 108 k-points, 7 steps) to 21 min (80 atoms, 9 k-points, cell with vacuum, 13 steps) on 16 vCPUs (AMD EPYC), summing to 63 min.", "r²SCAN+U single point, 12 runs (spin-polarised): from 23 s (20 atoms, 100 k-points) to 7.4 min (60 atoms, 25 k-points, cell with vacuum) on 16 vCPUs (AMD EPYC), summing to 28 min.", "r²SCAN+U single point, 3 runs (spin-polarised, cell with vacuum): from 12 min (60 atoms, 100 k-points) to 37 min (100 atoms, 60 k-points) on 32 vCPUs (AMD EPYC), summing to 64 min.", "r²SCAN+U relaxation in a fixed cell, with its SCF unconverged (60 atoms, 12 k-points, spin-polarised, cell with vacuum, 5 steps): 1.7 h on 16 vCPUs (AMD EPYC).", "r²SCAN+U relaxation in a fixed cell (60 atoms, 12 k-points, spin-polarised, cell with vacuum, 12 steps): 1.7 h on 32 vCPUs (AMD EPYC).", "r²SCAN+U single point with band energies (20 atoms, 64 k-points, bands at 1 k-point, spin-polarised): 15 s on 16 vCPUs (AMD EPYC).", "r²SCAN+U single point with band energies (20 atoms, 30 k-points, bands at 1 k-point, spin-polarised): 23 s on 4 vCPUs (AMD EPYC).", "HSE06 single point with band energies (20 atoms, 30 k-points, bands at 3 k-points, spin-polarised): 99 s on 16 vCPUs (AMD EPYC).", "PBEsol+U single point, 2 runs (20 atoms, 15 k-points, spin-polarised): 12 to 15 s each on 4 vCPUs (AMD EPYC).", "PBEsol+U search for the lowest filling of the orbitals (20 atoms, 15 k-points, spin-polarised, light settings): 51 s on 4 vCPUs (AMD EPYC).", "HSE06 single point with band energies (20 atoms, 30 k-points, bands at 3 k-points, spin-polarised): 4.3 min on 16 vCPUs (AMD EPYC).", "Together these used 145 vCPU-hours.", "These runs were for 5 cuts of its faces together."]}}